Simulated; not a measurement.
{"formula": "Sc3Ru5Si2", "space_group": "P4/mbm", "property": "electric field gradients and quadrupole couplings", "method": {"name": "r²SCAN", "program": "dft", "known_error": "In our tests on 74 crystals, 83 quadrupole couplings of various elements lay typically 10% from the measured ones, and within 25% four times in five, though small ones can be far off."}, "notes": ["The gradients are for atoms at rest. Vzz is the tensor's principal value of largest size. A coupling is the size of eQVzz/h, for the isotope's tabulated quadrupole moment Q (Stone, IAEA, INDC(NDS)-0833, 2021). A site's number counts its element's sites in the structure's order."], "caution": "Some of these results are doubtful; see the notes after them.", "structure": {"cell": {"a": 9.77, "c": 3.231}, "sites": [["Sc", "2a", 0, 0, 0], ["Sc", "4g", 0.1716, 0.6716, 0], ["Ru", "2c", 0, 0.5, 0.5], ["Ru", "8j", 0.0716, 0.2097, 0.5], ["Si", "4g", 0.3714, 0.8714, 0]], "relaxed_in": "r²SCAN", "starting_structure": "a guess, made by putting other elements into another crystal's structure, and relaxing or resizing it with learned potentials"}, "values": {"sites": {"Sc1": {"Vzz_1e21_V_per_m2": -1.54, "asymmetry": 0.0, "Vzz_axis": "along c", "isotope": "45Sc", "quadrupole_coupling_size_MHz": 8.2, "highest_NQR_line_MHz": 1.76}, "Sc2": {"Vzz_1e21_V_per_m2": 2.03, "asymmetry": 1.0, "isotope": "45Sc", "quadrupole_coupling_size_MHz": 10.8, "highest_NQR_line_MHz": 2.07}, "Ru1": {"Vzz_1e21_V_per_m2": 7.03, "asymmetry": 1.0, "isotope": "101Ru", "quadrupole_coupling_size_MHz": 78.2, "highest_NQR_line_MHz": 20.7}, "Ru2": {"Vzz_1e21_V_per_m2": -3.03, "asymmetry": 0.63, "isotope": "101Ru", "quadrupole_coupling_size_MHz": 33.7, "highest_NQR_line_MHz": 9.48}, "Si": {"Vzz_1e21_V_per_m2": 0.79, "asymmetry": 0.23}}}, "ground_state": {"method": "r²SCAN", "program": "dft", "energy_above_hull_meV_per_atom": 17, "magnetic_order": "none"}, "notes_on_the_results": {"notes": ["At Ru1, Ru2 and Si, a coarser mesh of k-points may change the gradient by up to a quarter, or by 0.04 × 10²¹ V/m² where it is small.", "Where the asymmetry is near 1, Vzz's sign and axis say little."]}, "run_times": {"this_property": ["r²SCAN single point with electric field gradients, 2 runs (20 atoms): 20 s (288 k-points) and 29 s (600 k-points) on 16 vCPUs (Intel Xeon)."]}}